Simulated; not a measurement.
{"material": "amorphous Al oxynitride with 40% N", "nominal_atomic_percent": {"Al": 44.44, "N": 22.22, "O": 33.33}, "how_its_cells_were_made": "The learned potential PET-MAD-S 1.6 cooled 6 melts of about 99 atoms (starting temperature 3400 to 4000 K) at 75 to 89 K/ps, with its pressure corrected to DFT's, to 45% of their starting temperature, and then to 300 K in a few ps. VASP, in r²SCAN+rVV10 without spin, then relaxed each glass's atoms and volume at 0 K. Springs kept the hot anions from pairing. So fast a quench leaves more disorder than a real glass has, and the composition may really crystallise or unmix.", "cell": "Number 6 of 6. One cell's values scatter about the glass's.", "atoms_in_the_cell": {"Al": 44, "N": 22, "O": 33}, "structure": {"method": "A learned potential's quench, last relaxed in r²SCAN+rVV10 by our DFT code.", "cubic_cell_side_angstrom": 10.231, "positions_angstrom": {"Al": [[2.13, 9.43, 6.49], [7.7, 5.25, 3.32], [8.5, 8.58, 3.19], [1.19, 4.09, 7.82], [5.05, 2.0, 1.02], [7.99, 5.25, 0.35], [8.86, 2.44, 7.43], [9.97, 9.95, 8.1], [9.69, 0.98, 2.7], [5.33, 4.9, 1.86], [10.0, 6.58, 1.51], [9.89, 7.89, 5.88], [0.46, 3.42, 3.4], [7.62, 9.79, 6.3], [0.23, 3.36, 0.31], [4.77, 8.14, 7.26], [4.67, 7.3, 10.06], [2.86, 10.01, 1.03], [7.48, 2.82, 2.55], [0.04, 9.39, 0.56], [4.05, 3.53, 6.92], [4.56, 0.87, 6.42], [2.44, 0.95, 4.02], [2.13, 6.32, 6.64], [1.2, 8.73, 3.31], [5.2, 2.89, 3.98], [2.94, 3.62, 2.56], [7.02, 6.12, 7.99], [6.84, 4.13, 5.95], [6.54, 7.88, 1.65], [6.28, 3.21, 8.82], [3.34, 4.19, 9.79], [8.28, 1.43, 10.21], [6.61, 0.4, 3.73], [5.35, 0.1, 9.48], [9.91, 0.56, 5.15], [4.78, 5.91, 4.87], [2.14, 7.1, 0.75], [2.46, 1.39, 9.0], [6.61, 7.84, 4.64], [1.68, 6.01, 4.09], [9.5, 5.06, 5.74], [10.04, 6.78, 8.97], [7.61, 8.67, 9.25]], "N": [[0.57, 6.35, 5.52], [7.1, 4.44, 1.73], [1.39, 6.98, 2.55], [0.51, 7.69, 0.15], [6.08, 8.77, 0.05], [0.66, 1.65, 4.01], [7.92, 5.55, 6.49], [8.32, 8.42, 5.1], [1.76, 3.18, 9.31], [3.89, 0.89, 0.08], [6.44, 1.69, 9.86], [5.97, 1.72, 2.64], [8.91, 9.95, 9.67], [9.8, 5.13, 0.32], [4.17, 3.67, 1.11], [9.94, 9.42, 2.38], [0.81, 9.23, 5.14], [7.04, 3.58, 4.24], [8.97, 2.17, 1.56], [6.62, 8.93, 3.11], [8.29, 6.96, 2.17], [9.05, 0.7, 6.78]], "O": [[2.6, 4.53, 6.84], [9.27, 2.51, 9.16], [10.06, 3.59, 6.72], [3.35, 8.37, 0.54], [1.9, 4.31, 3.88], [6.16, 0.24, 5.5], [2.91, 7.93, 7.15], [3.11, 6.43, 5.0], [5.22, 4.84, 6.22], [4.81, 2.47, 5.65], [3.49, 2.17, 3.4], [7.02, 4.76, 9.19], [9.97, 8.2, 7.64], [8.17, 6.93, 9.24], [5.34, 6.89, 8.41], [4.49, 4.58, 3.46], [3.19, 5.98, 10.09], [4.64, 3.84, 8.6], [5.39, 6.57, 1.29], [0.96, 5.83, 8.07], [9.43, 4.63, 3.89], [8.42, 0.71, 3.99], [3.21, 0.18, 5.46], [5.27, 7.61, 5.7], [7.09, 8.81, 7.61], [7.14, 2.89, 7.27], [3.49, 1.86, 7.56], [4.75, 9.85, 7.8], [2.51, 9.85, 2.79], [1.34, 0.34, 0.3], [1.47, 0.17, 7.88], [1.27, 3.31, 1.79], [6.33, 6.25, 3.95]]}}, "density": {"method": "The volume that VASP's r²SCAN+rVV10 gave after the learned potential's quench.", "known_error": "It was 4% from the measured density (root mean square) in 45 oxide glasses and dense films.", "g_per_cm3": 3.14}, "thermal_conductivity": {"method": "Calculated by the harmonic theory of Allen and Feldman, in r²SCAN+rVV10 without spin, by our plane-wave PAW DFT code. That relaxed the cell's atoms again at its volume, to 0.003 eV/Å, and found its force constants by perturbation theory, at 500 eV and Γ. They were interpolated to 4×4×4 wavevectors, with the long-ranged forces of the Born charges. A mode's diffusivity sums its couplings to the others by the heat flux, and we gave that sum's delta function a Gaussian's standard deviation of 1.7 meV, which is four spacings of the lower half of the modes. The modes have Bose–Einstein statistics, and the structure is frozen at every temperature. Anharmonicity, the long free paths of sound waves, any electrons' heat and a film's interfaces are left out.", "known_error": "It usually reads low, and it failed its check on films. For about 55 bulk oxide glasses at room temperature, it gave a median 0.8 of the measured value, and 0.65 to 1.1 for eight in ten. About a quarter of those were measured as diffusivities, which we multiplied by our own heat capacities. For 19 oxide and nitride films the median was 0.8 too, but that range was 0.5 to 1.6, and it predicted the changes between one laboratory's films no better than assuming none. In–Zn and In–Ga–Zn oxides read 0.45 to 0.75, and no oxide of Hf or Zr could be checked. Other temperatures are nearly unchecked, and the cold values can be much lower still, as Si₃N₄'s was at 100 K.", "cautions": ["Some of these results are doubtful; see the notes after them."], "at_300_k_w_per_m_k": 1.64, "along_x_y_and_z_at_300_k_w_per_m_k": [1.67, 1.6, 1.63], "by_temperature_w_per_m_k": {"100 K": 0.604, "150 K": 0.979, "200 K": 1.27, "250 K": 1.48, "300 K": 1.64, "400 K": 1.83, "500 K": 1.95, "600 K": 2.02}, "notes_on_the_results": {"cautions": ["In this cell, halving or doubling the Gaussian changes the value at 100 K by 16%."]}}, "dielectric_response": {"method": "Perturbation theory in r²SCAN+rVV10 by our DFT code, on a shifted 2×2×2 mesh, with the ions' part from the harmonic modes at Γ. One soft mode can dominate that part in a cell.", "known_error": "These weren't themselves checked against measurements. In 356 oxide cells both constants were a median 2% above those of a method in VASP, whose static constant erred by about 25% against measured oxides. That one was 1.6 to 1.8 times too high for five of nine films with much La or Zr, and only 0.4 to 0.6 of the four highest measured constants, those of Nb₂O₅, SrTa₂O₆, LaLuO₃ and a bismuth borate.", "electronic_dielectric_constant": 3.43, "static_dielectric_constant": 9.13, "mean_born_charges_e": {"Al": 2.67, "N": -2.31, "O": -2.02}}, "run_times": ["r²SCAN+rVV10 relaxation, perturbation theory with a field and Allen–Feldman sums in our DFT code (99 atoms): 371 s on 16 vCPUs (AMD EPYC)."]}